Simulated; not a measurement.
{"formula": "Zr2Te3", "space_group": "R-3", "property": "surface energy and work function", "of": {"face": "(0 0 0 1)", "termination": "half a plane of Zr, with 3 Te at 1.58 Å beneath it as cut"}, "method": {"name": "r²SCAN+rVV10 on a slab", "program": "dft", "known_error": "In our r²SCAN tests, work functions were 0.2 eV too low on average and up to 0.7 (37 faces of 16 crystals), and five elements' mean surface energies within 21% of measurement; compounds' are untested."}, "notes": ["The surface stress is rough: in our test on one face of a metal, it went from 0.8 to 1.9 N/m with the mesh and the thickness.", "The cut leaves half of one plane on each side, and a face that ends in a whole plane can have very different values.", "The cut breaks 7.1 Zr–Te (2.90 Å) and 2.4 Zr–Zr (3.24 Å) bonds per nm², for the two new faces together.", "The slab is bare and stoichiometric. A learned potential (PET-OMat) chose its cut and starting positions, from which r²SCAN+rVV10 relaxed it. A reconstruction may have been missed, and no other thickness was tried.", "The values leave out spin–orbit coupling."], "structure": {"cell": {"a": 6.984, "c": 20.132}, "sites": [["Zr", "3a", 0, 0, 0], ["Zr", "3b", 0, 0, 0.5], ["Zr", "6c", 0, 0, 0.1608], ["Te", "18f", 0.0024, 0.3486, 0.9214]], "relaxed_in": "r²SCAN+rVV10", "starting_structure": "a calculated one from the Materials Project", "slab": {"atoms": 40, "thickness_A": 13.4, "surface_cell": {"a": 6.98, "b": 12.1, "gamma": 90.0}}}, "values": {"surface_energy_J_per_m2": 0.75, "work_function_eV": 3.51, "tensile_surface_stress_averaged_over_directions_N_per_m": -0.1, "outer_atoms_move_out_from_slab_middle_A": {"Zr": -0.43}}, "ground_state": {"method": "r²SCAN+rVV10", "program": "dft", "energy_above_hull_meV_per_atom": 2, "magnetic_order": "none"}, "notes_on_the_results": {"notes": ["Another cut of this face gives 0.8 J/m², as the mean of its two sides."]}, "run_times": {"this_property": ["The learned potential PET-OMat, first guess at the structure, which DFT may not use (10 atoms): 8 s on 4 vCPUs (AMD EPYC).", "The learned potential PET-OMat, screening and relaxations of candidate slabs, 3 runs (at most 112 atoms): from 52 s (1 face) to 7.0 min (13 faces) on 16 vCPUs (AMD EPYC), summing to 10 min.", "r²SCAN+rVV10 relaxation in a fixed cell, 2 runs (40 atoms, 15 k-points, cell with vacuum): 80 s (6 steps) and 2.7 min (7 steps) on 16 vCPUs (AMD EPYC).", "r²SCAN+rVV10 single point, 2 runs (40 atoms, 35 k-points, cell with vacuum): 2.4 to 3.0 min each on 16 vCPUs.", "r²SCAN+rVV10 single point (10 atoms, 735 k-points): 2.9 min on 4 vCPUs (Intel Xeon Platinum 8488C).", "r²SCAN+rVV10 single point (20 atoms, 400 k-points): 5 s on one H100 GPU.", "r²SCAN+rVV10 relaxation in a fixed cell, 3 runs (cell with vacuum): from 24 s (20 atoms, 36 k-points, 6 steps) to 2.2 min (60 atoms, 12 k-points, 6 steps) on 16 vCPUs (AMD EPYC), summing to 3.8 min.", "r²SCAN+rVV10 single point, 5 runs: from 21 s (20 atoms, 64 k-points, cell with vacuum) to 1.9 min (60 atoms, 24 k-points, cell with vacuum) on 16 vCPUs (AMD EPYC), summing to 5.2 min.", "Together these used 7.8 vCPU-hours and 5 s of an H100.", "These runs were for 5 cuts of its faces together."]}}